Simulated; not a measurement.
{"formula": "BeTe", "space_group": "F-43m", "property": "point defect", "of": {"defect": "interstitial Be"}, "method": {"name": "DD-RSH-CAM supercell at one k-point, with the atoms held where r²SCAN left them after a search in PBEsol, and corrected for its size", "program": "VASP 6.6.1, with our DFT code for the band gap and the permittivities, and pydefect 0.10.1 for the correction", "known_error": "This sort of defect wasn't checked systematically, but donors' levels deeper than 0.1 eV were 0.4 eV from measured ones on average, and anion vacancies' 0.2 eV."}, "notes": ["Each charge's spin was chosen in PBEsol, at a k-point that splits degenerate levels, so a higher one may be the true one. Only the nearest neighbours are listed, so longer bonds may be left out.", "The remaining notes are on the crystal's structure and ground state.", "The gap in r²SCAN is typically 20 to 30% too narrow, by our tests.", "With spin–orbit coupling a gap in r²SCAN is usually too narrow, so it needn't be nearer the real one than the gap without."], "structure": {"cell": {"a": 5.658}, "sites": [["Be", "4a", 0, 0, 0], ["Te", "4c", 0.25, 0.25, 0.25]], "relaxed_in": "r²SCAN", "starting_structure": "a calculated one from the Materials Project"}, "values": {"host_band_gap_eV": 2.94, "stable_charges": [2, 1, 0, -2], "transition_levels": [{"charges": "+2/+1", "above_valence_band_eV": 1.38, "below_conduction_band_eV": 1.56}, {"charges": "+1/0", "above_valence_band_eV": 1.92, "below_conduction_band_eV": 1.02}, {"charges": "0/-2", "above_valence_band_eV": 2.11, "below_conduction_band_eV": 0.83}]}, "ground_state": {"method": "r²SCAN", "program": "our DFT code", "energy_above_hull_meV_per_atom": 0, "magnetic_order": "none"}, "notes_on_the_results": {"notes": ["Charges from +2 to −4 were calculated, in a supercell of 54 atoms whose images lie 12.0 Å apart. There, at one mean-value k-point, away from Γ, VASP relaxed 21 defect structures with PBEsol, and then, with r²SCAN, the best at each charge that the defect held. A relaxation stops, often at its first step in the second functional, once it is predicted to gain under 4 meV more in the first or 8 meV in the second, and that gain is counted. One that runs out of steps may have up to 50 meV left. The size correction (after Kumagai and Oba) uses a static permittivity of 8.2.", "VASP then ran DD-RSH-CAM on five of the defect's structures and on the perfect cell, with the atoms held. Those are the states that were stable in r²SCAN or might become so, and the hybrid hasn't tested any other charge. The valence-band top is the perfect cell's highest level, moved by r²SCAN's step from its k-point to the true top, and the gap of 2.9 eV is DD-RSH-CAM's by our DFT code. These values leave out spin–orbit coupling, which narrows the ground state's gap by 0.29 eV. DD-RSH-CAM's share of exact exchange falls from 100% at short range to 14% at long range, which is the inverse of the crystal's electronic permittivity, and is half way between at 0.4 Å.", "As the Fermi level rises through the gap, the defect's charge goes from +2 to +1, then 0, then −2. (+2/+1) lies 1.38 eV above the valence-band top and 1.56 eV below the conduction-band bottom. (+1/0) lies 1.92 eV above the valence-band top and 1.02 eV below the conduction-band bottom. (0/−2) lies 2.11 eV above the valence-band top and 0.83 eV below the conduction-band bottom. It takes more than one electron at once (negative U), and there the charge −1 lies 0.92 eV higher.", "Counting from the valence-band top, the study from r²SCAN's energies, in HSE06's gap of 2.7 eV, has (+2/+1) at 1.17 eV; (+1/0) at 1.79 eV; (0/−2) at 1.95 eV. That puts (+2/+1) 1.52 eV, (+1/0) 0.91 eV and (0/−2) 0.75 eV below HSE06's conduction-band bottom.", "At a charge of +2, it has 4 Te at 2.46 to 2.49 Å and 6 Be at 2.91 Å. At a charge of +1, with one unpaired electron and 48% of the atoms' spin on one Be, it has 4 Be at 2.45 to 2.48 Å and 6 Te at 2.83 to 2.88 Å. At a charge of 0, it has 4 Be at 2.37 to 2.40 Å and 3 Te at 2.86 Å. At a charge of −2, it has 3 Be at 2.13 to 2.27 Å and 3 Te at 2.35 to 2.47 Å, and 5 Be atoms have moved 1.1 to 1.3 Å off their sites."]}, "run_times": {"this_property": ["Our DFT code, r²SCAN DFPT permittivity and Born charges with their ground state (2 atoms, 6×6×6 k-mesh, 6×6×6 k-mesh for the density and further k-points of its own for the field's response): 8 s on 4 vCPUs (AMD EPYC).", "Our DFT code, RPA@r²SCAN dielectric matrix at one q-point with its ground state (2 atoms, 2×2×2 k-mesh, 407 empty bands, 150 eV screening cutoff): 3 s on 4 vCPUs (AMD EPYC).", "Our DFT code, DD-RSH-CAM single point (2 atoms, 6×6×6 k-mesh): 4 s on 16 vCPUs (AMD EPYC).", "Our DFT code, r²SCAN single point (2 atoms, 6×6×6 k-mesh): 3 s on 4 vCPUs (Intel Xeon).", "Our DFT code, HSE06 single point (2 atoms, 6×6×6 k-mesh): 4 s on 16 vCPUs (Intel Xeon).", "Our DFT code, r²SCAN single point with band energies (2 atoms, 7×7×7 k-mesh, bands at 4 k-points): 6 s on 4 vCPUs (Intel Xeon).", "Our DFT code, r²SCAN DFPT Γ-point phonons, permittivity and Born charges with their ground state (2 atoms, 6×6×6 k-mesh, 6×6×6 k-mesh for the density and further k-points of its own for the field's response): 9 s on 4 vCPUs (Intel Xeon).", "pydefect, finite-size charge corrections, 28 runs: 2 s each on 4 vCPUs (AMD EPYC), summing to 56 s.", "Its runs, timed or not, include those on the perfect crystal, and the semilocal search for the defect's structures."]}}